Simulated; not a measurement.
{"molecule": "Mo(N2)", "what": "How (dinitrogen)molybdenum ionises, takes up an electron and breaks into ions, in the gas", "formula": "MoN2", "ligands": {"N2": "dinitrogen"}, "about": "Each species is calculated as one molecule in vacuum, in its lowest form found. Molecules are chosen to fill series, and some have never been made.", "note": "Mo(N2) has its N2 only loosely held, 4.0 Å from Mo at the nearest, with no true bond.", "series": ["The ions of M(N2), in the gas", "The ions of MoL (L neutral), in the gas", "The ions of Mo(CO)ₙ(N2), in the gas", "Ions by the loss of N2 from M(N2), in the gas", "Ions by the loss of L from MoL (L neutral), in the gas", "Ions by the loss of N2 from Mo(CO)ₙ(N2), in the gas"], "method": {"program": "PySCF 2.15.1, with density fitting. Our own code converges most of its orbitals, by direct minimisation, moves the atoms, and does some of its sums in a faster order.", "structures": "Relaxed in ωB97X-D3(BJ) and def2-TZVP (def2-SVP on C and H past 12 atoms), with core potentials beyond Kr, and with diffuse s and p functions for an anion. Differences of its forces gave the harmonic vibrations. Hirshfeld's charges and spins rest on spherical, spin-restricted Hartree–Fock atoms in their ground configurations, with fractional fillings.", "search": "A neutral's shapes, conformers and spins were searched with the learned potential OrbMol-v2, and then with DFT. Each ion was relaxed in its likely spins, first in def2-SVP, from the neutral's structure, from forms that the potential proposed and, with up to 8 atoms, from stretched and bent ones. It's the lowest form that any start reached, even if its bonds changed. Other isomers weren't searched for, and may lie lower.", "energies": "Differences of single points on those structures, with all electrons and scalar relativity (X2C), in x2c-TZVPPall with diffuse s, p and d functions (on H, x2c-TZVPall with a diffuse s). Each electronic state is the lowest found in ωB97X-D3(BJ), and the other methods start from it. Open shells are unrestricted, and so is a singlet where that was found to lower it. The main method is ωB97M-V, whose VV10 term is added after convergence, and B2GP-PLYP is a double hybrid. Each species has the spin that is lowest in ωB97M-V, unless all three other functionals put another lower. PBE0, and r²SCAN more so, tend to spread a hole or an extra electron too widely, which makes such ions too stable. An anion counts only if it holds its electron, in ωB97M-V and at its own structure, since the energy of one that doesn't depends on the basis.", "CCSD(T)": "On BHandHLYP's determinant of the same state, in x2c-QZVPPall with diffuse s to f functions (on H, x2c-TZVPPall with diffuse s and p). The empty orbitals are cut to the natural ones with fillings over about 10⁻⁴, and MP2 adds the rest. The valence is correlated, with the outer core of groups 1 to 12 and the filled d shell of groups 13 and 14. It isn't extrapolated to a complete basis.", "shared_terms": "Every method's value includes the same spin–orbit shift, from two-component X2C with Boettger's screening, in a split-valence basis, with 30% exact and 70% non-collinear Slater exchange, whose spin part is scaled where a transition metal's spin would otherwise change. In tests that scaling itself lowered a state by up to 0.14 eV (2% of an ionisation energy), and which states had it isn't recorded. The shift can also miss much of a degenerate level's lowering, which matters most in small radicals of heavy metals. Adiabatic values and thresholds are for 0 K, with the same unscaled zero-point energies. Vertical ones have none. An affinity is positive where the anion lies below the neutral.", "neutrals_whose_search_was_refined_in_PBE0-D3(BJ)_in_dft": ["N2"]}, "checks_against_measurements": ["On 24 measured vertical ionisation energies of transition metals' compounds (d⁰ and d¹⁰ halides and oxides, metallocenes and two carbonyls), ωB97M-V is off by a mean of 0.22 eV (2.3%), which passes the limit of 5% that was set beforehand, as do its trends. Its mean signed error is -0.7%, and its largest is 0.64 eV. Its differences between related molecules are 32% off, and 27 of the 30 that are clearly not zero have the right sign. The other methods' mean errors are PBE0-D3(BJ) 3.5% on 24, r²SCAN-D4 4.2% on 24, B2GP-PLYP-D3(BJ) 4.2% on 24, CCSD(T) 1.6% on 16.", "On 23 measured adiabatic ionisation energies of transition metals' compounds (small oxides, carbonyls, Cp compounds and three monofluorides), ωB97M-V is off by a mean of 0.22 eV (2.9%), which passes the limit of 5% that was set beforehand, as do its trends. It had no case like this one, so this counts as unchecked.", "On 36 measured adiabatic electron affinities of transition metals' compounds (mostly oxides and carbonyls, with only two halides), ωB97M-V is off by a mean of 0.20 eV (9.8%), which passes the limit of 12% that was set beforehand, as do its trends. It had no case like this one, so this counts as unchecked.", "On 14 measured vertical detachment energies (two thirds of them of metal halides' closed-shell anions), ωB97M-V is off by a mean of 0.13 eV (2.7%), but that is too few to judge. It gave no value for 1 more. Its mean signed error is -2.0%, and its largest is 0.22 eV. Its differences between related molecules are 17% off, and 5 of the 5 that are clearly not zero have the right sign. The other methods' mean errors are PBE0-D3(BJ) 11.1% on 14, r²SCAN-D4 15.0% on 14, B2GP-PLYP-D3(BJ) 5.4% on 14, CCSD(T) 1.2% on 14.", "On 16 measured thresholds of dissociative ionisation (of halomethanes, three hydrides and three carbonyls), ωB97M-V is off by a mean of 0.25 eV (2.1%), which passes the limit of 3% that was set beforehand, as do its trends. It had no case like this one, so this counts as unchecked.", "Vertical affinities and the other thresholds have no check of their own."], "check_of_the_search": "120 of these molecules, of up to 25 atoms, were drawn at random and calculated again from other starts, with twice the search. Of 63 main-group ones, 59 kept their ionisation energies and adiabatic affinity within 0.05 eV (about 0.5% of an ionisation energy), and in 1 a value changed by over 0.2 eV or only one search found the ion. Of 57 with a transition metal, 54 kept their ionisation energies and adiabatic affinity within 0.05 eV (about 0.5% of an ionisation energy), and in none a value changed by over 0.2 eV or only one search found the ion.", "check_in_a_second_code": "Psi4 1.11 repeated ωB97M-V's single points for 56 small molecules drawn at random, from its own first guess and with no search for the electronic state. Of 99 adiabatic ionisation energies and affinities, 88 agree within 0.02 eV (about 0.2% of an ionisation energy, or 1% of an affinity), and 9 differ by over 0.1 eV. In 8 of those Psi4's total energies are the higher, as they would be if it stopped in a higher state. The median difference is 0.3 meV. ", "doubts": ["Some of these results are doubtful; see the notes after them."], "ionisation": {"vertical_ionisation_energy": {"eV": {"ωB97M-V": 6.85, "PBE0-D3(BJ)": 7.14, "r²SCAN-D4": 7.43, "B2GP-PLYP-D3(BJ)": 6.92, "CCSD(T)": 7.04}, "agreement": "They agree on its sign, and span 0.58 eV (8% of ωB97M-V's).", "of_which_eV": {"spin–orbit": 0.0}}, "adiabatic_ionisation_energy": {"the_ion_is": "rearranged", "eV": {"ωB97M-V": 6.28, "PBE0-D3(BJ)": 6.46, "r²SCAN-D4": 6.6, "B2GP-PLYP-D3(BJ)": 6.28, "CCSD(T)": 6.44}, "agreement": "They agree on its sign, and span 0.32 eV (5% of ωB97M-V's).", "of_which_eV": {"zero-point": 0.03, "spin–orbit": 0.0}}, "the_ion's_relaxation_from_the_neutral's_structure_in_ωB97M-V_eV": -0.6, "the_orbital_that_is_emptied_in_ωB97M-V": {"percent_on": {"Mo 5s": 96}, "rms_radius_Å": 2.0, "without_that_electron_it_is_a": "sextet"}, "notes": ["Mo(N2)⁺ has 1 new Mo–N contact at a bonding distance (2.25 Å).", "A spectrum is unlikely to show the adiabatic value, since that form is so unlike the neutral, and a barrier may lie between them."]}, "attachment": {"vertical_electron_affinity": {"eV": {"ωB97M-V": 0.63, "PBE0-D3(BJ)": 0.35, "r²SCAN-D4": 0.32, "B2GP-PLYP-D3(BJ)": 0.54, "CCSD(T)": 0.69}, "agreement": "They agree on its sign, and span 0.37 eV (59% of ωB97M-V's).", "of_which_eV": {"spin–orbit": 0.0}}, "adiabatic_electron_affinity": {"eV": {"ωB97M-V": 0.66, "PBE0-D3(BJ)": 0.35, "r²SCAN-D4": 0.32, "B2GP-PLYP-D3(BJ)": 0.56, "CCSD(T)": 0.72}, "agreement": "They agree on its sign, and span 0.40 eV (61% of ωB97M-V's).", "of_which_eV": {"zero-point": 0.0, "spin–orbit": 0.0}}, "anion's_vertical_detachment_energy": {"eV": {"ωB97M-V": 0.64, "PBE0-D3(BJ)": 0.36, "r²SCAN-D4": 0.33, "B2GP-PLYP-D3(BJ)": 0.57, "CCSD(T)": 0.72}, "agreement": "They agree on its sign, and span 0.39 eV (61% of ωB97M-V's).", "of_which_eV": {"spin–orbit": 0.0}}, "the_ion's_relaxation_from_the_neutral's_structure_in_ωB97M-V_eV": -0.03, "the_extra_electron's_orbital_in_the_relaxed_anion_in_ωB97M-V": {"percent_on": {"Mo 5s": 96}, "rms_radius_Å": 2.8, "without_that_electron_it_is_a": "septet"}}, "breaking": {"a_threshold_is": "The least energy that an electron has to bring, for two parts at rest in their lowest forms. An ion can appear later than that, since no barrier or rate of breaking is calculated, and attachment happens only at the molecule's resonances, which aren't calculated either. A negative threshold means that the step gives out energy. To break a bond into neutrals or an ion pair, an electron usually has to excite the molecule first, which can take several eV more than the energy given. Only the breaks that are listed were calculated, and another, such as one within a ligand or the loss of H2 or HX, may need less.", "breaks": [{"parts": [{"species": "Mo", "name": "molybdenum atom", "spins": {"Mo": "septet", "Mo⁺": "sextet", "Mo⁻": "sextet"}, "in_ωB97M-V_eV": {"adiabatic ionisation energy": 6.91, "adiabatic electron affinity": 0.62}}, {"species": "N2", "name": "nitrogen", "spins": {"N2": "singlet", "N2⁺": "doublet"}, "in_ωB97M-V_eV": {"adiabatic ionisation energy": 15.95}, "notes": ["No form of N2⁻ was found that holds its electron and lies less than 1 eV above N2, in ωB97X-D3(BJ) and without zero-point energy."]}], "thresholds": [{"bond dissociation energy at 0 K": "Mo(N2) → Mo + N2", "eV": {"ωB97M-V": -0.02, "PBE0-D3(BJ)": 0.02, "r²SCAN-D4": 0.02, "B2GP-PLYP-D3(BJ)": 0.02, "CCSD(T)": 0.0}, "agreement": "They leave its sign open, as one is within 0.05 eV of zero, and span 0.04 eV.", "of_which_eV": {"zero-point": 0.0, "spin–orbit": 0.0}}, {"dissociative ionisation": "e⁻ + Mo(N2) → Mo⁺ + N2 + 2 e⁻", "eV": {"ωB97M-V": 6.9, "PBE0-D3(BJ)": 7.21, "r²SCAN-D4": 7.49, "B2GP-PLYP-D3(BJ)": 6.99, "CCSD(T)": 7.09}, "agreement": "They agree on its sign, and span 0.59 eV (9% of ωB97M-V's).", "of_which_eV": {"zero-point": 0.0, "spin–orbit": 0.0}, "dissociation_energy_of_Mo(N2)⁺_into_these_in_ωB97M-V_eV": 0.62}, {"dissociative ionisation": "e⁻ + Mo(N2) → Mo + N2⁺ + 2 e⁻", "eV": {"ωB97M-V": 15.94, "PBE0-D3(BJ)": 15.75, "r²SCAN-D4": 15.58, "B2GP-PLYP-D3(BJ)": 15.58, "CCSD(T)": 15.55}, "agreement": "They agree on its sign, and span 0.39 eV (2% of ωB97M-V's).", "of_which_eV": {"zero-point": -0.01, "spin–orbit": 0.0}, "dissociation_energy_of_Mo(N2)⁺_into_these_in_ωB97M-V_eV": 9.66}, {"dissociative attachment": "e⁻ + Mo(N2) → Mo⁻ + N2", "eV": {"ωB97M-V": -0.63, "PBE0-D3(BJ)": -0.33, "r²SCAN-D4": -0.31, "B2GP-PLYP-D3(BJ)": -0.55, "CCSD(T)": -0.7}, "agreement": "They agree on its sign, and span 0.39 eV (62% of ωB97M-V's).", "of_which_eV": {"zero-point": 0.0, "spin–orbit": 0.0}, "dissociation_energy_of_Mo(N2)⁻_into_these_in_ωB97M-V_eV": 0.03}, {"ion pair": "e⁻ + Mo(N2) → Mo⁻ + N2⁺ + e⁻", "eV": {"ωB97M-V": 15.32, "PBE0-D3(BJ)": 15.4, "r²SCAN-D4": 15.25, "B2GP-PLYP-D3(BJ)": 15.01, "CCSD(T)": 14.84}, "agreement": "They agree on its sign, and span 0.56 eV (4% of ωB97M-V's).", "of_which_eV": {"zero-point": -0.01, "spin–orbit": 0.0}}]}], "notes": ["In ωB97M-V the lowest dissociative ionisation here is e⁻ + Mo(N2) → Mo⁺ + N2 + 2 e⁻, at 6.90 eV. It's the lowest in the other methods too."]}, "structures": [{"species": "Mo(N2)", "spin": "septet", "⟨S²⟩_in_ωB97M-V": 12.0, "spins_relaxed": ["singlet", "triplet", "quintet", "septet"], "electronic_energies_of_other_low_spins_over_this_one_eV": {"quintet": {"ωB97M-V": 0.68, "PBE0-D3(BJ)": 0.46, "r²SCAN-D4": 0.35, "B2GP-PLYP-D3(BJ)": 0.7}}, "starts_relaxed": {"by the learned potential": 40, "by DFT": 20}, "in_ωB97X-D3(BJ)": {"parts": [{"part": "Mo", "count": 1, "Hirshfeld_charge_e": 0.0, "Hirshfeld_spin": 5.98}, {"part": "N2", "count": 1, "distances_Å": {"Mo–N": 4.03}, "Hirshfeld_charge_e": 0.0, "Hirshfeld_spin": 0.02}], "zero_point_energy_eV": 0.159, "harmonic_wavenumbers_cm⁻¹": "15 60 2493", "atoms_Å": "Mo 0.000 0.000 0.000; N -2.805 -2.641 -1.184; N -2.764 -3.661 -0.798"}}, {"species": "Mo(N2)⁺", "spin": "sextet", "⟨S²⟩_in_ωB97M-V": 8.75, "spins_relaxed": ["doublet", "quartet", "sextet", "octet"], "starts_relaxed": {"by the learned potential": 46, "by DFT": 9}, "in_ωB97X-D3(BJ)": {"parts": [{"part": "Mo", "count": 1, "Hirshfeld_charge_e": 0.81, "Hirshfeld_spin": 4.85}, {"part": "N2", "count": 1, "distances_Å": {"Mo–N": 2.247}, "Hirshfeld_charge_e": 0.19, "Hirshfeld_spin": 0.15}], "zero_point_energy_eV": 0.192, "harmonic_wavenumbers_cm⁻¹": "201 204 224 2475", "atoms_Å": "Mo 0.000 0.000 0.000; N -1.563 -1.443 -0.725; N -2.321 -2.143 -1.077"}}, {"species": "Mo(N2)⁻", "spin": "sextet", "⟨S²⟩_in_ωB97M-V": 8.78, "spins_relaxed": ["doublet", "quartet", "sextet", "octet"], "starts_relaxed": {"by the learned potential": 46, "by DFT": 13}, "in_ωB97X-D3(BJ)": {"parts": [{"part": "Mo", "count": 1, "Hirshfeld_charge_e": -0.96, "Hirshfeld_spin": 5.0}, {"part": "N2", "count": 1, "distances_Å": {"Mo–N": 4.873}, "Hirshfeld_charge_e": -0.04, "Hirshfeld_spin": 0.0}], "zero_point_energy_eV": 0.16, "harmonic_wavenumbers_cm⁻¹": "23 59 2494", "atoms_Å": "Mo 0.000 0.000 0.000; N -3.472 -3.069 -1.507; N -2.923 -3.763 -0.870"}}], "notes_on_the_results": {"doubts": ["ωB97M-V is 0.48 eV from CCSD(T) for e⁻ + Mo(N2) → Mo⁻ + N2⁺ + e⁻ (and over 0.35 eV for 1 more threshold), so the main value is unsure."]}, "run_times": ["search over shapes, conformers and spins, with the learned potential OrbMol-v2 (3 atoms): 18 s on 4 vCPUs (AMD EPYC).", "ωB97X-D3(BJ) relaxations of a neutral species, with its vibrations, and its single points in four functionals and with spin–orbit coupling, and its ions at that structure, its Hartree–Fock orbitals and its dipole in small fields, in PySCF, 3 runs (1 to 3 atoms): 27 to 425 s each on 4 vCPUs (AMD EPYC, Intel Xeon).", "CCSD(T) in a quadruple-zeta basis, in PySCF, 3 runs (3 atoms): 91 to 289 s each on 8 vCPUs (AMD EPYC).", "search over the ions' shapes, conformers and spins, with the learned potential OrbMol-v2 (3 atoms): 35 s on 4 vCPUs (AMD EPYC).", "ωB97X-D3(BJ) relaxations of a cation, with its vibrations, and its single points in four functionals and with spin–orbit coupling, in PySCF, 3 runs (1 to 3 atoms): 27 to 235 s each on 4 vCPUs (AMD EPYC).", "ωB97X-D3(BJ) relaxations of an anion, with its vibrations, and its single points in four functionals and with spin–orbit coupling, in PySCF, 2 runs (1 to 3 atoms): 40 to 286 s each on 4 vCPUs (AMD EPYC).", "CCSD(T) in a quadruple-zeta basis, in PySCF, 5 runs (1 to 2 atoms): 12 to 31 s each on 4 vCPUs (AMD EPYC).", "ωB97X-D3(BJ) relaxations of an anion, in PySCF (2 atoms): 14 s on 4 vCPUs (AMD EPYC)."]}